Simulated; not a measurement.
{"formula": "MnNi8Al2", "space_group": "C2/m", "property": "magnetic ground state among collinear orders", "method": {"name": "r²SCAN", "program": "dft", "known_error": "On metals of V to Ni other than oxides and halides in our tests, it told rightly whether a magnet has a net moment or is an antiferromagnet in 82 of 96, made strong magnets' net moments 14% too large on average, and gave moments to 13 of 22 that have no magnetic order. Its competing phases and elements may have used any of our builds. Put on one zero, their energies agreed within 0.13 meV per atom in nine of ten, but about one magnetic run in fifty ended in another state."}, "notes": ["The moments are spins alone, and a site's is that within a sphere whose radius is about 0.4 of its atom's shortest bond.", "A label such as Ni1 counts that element's sites, in the structure's order.", "Moments that are too large can reverse the polarisation's sign, as they do in iron.", "In our tests r²SCAN made most magnetic metals' net moments too large, a few by over half. A weak moment can be several times too large, and even a large one may not be real."], "caution": "Some of these results are doubtful; see the notes after them.", "structure": {"cell": {"a": 12.62, "b": 3.602, "c": 5.665, "beta": 107.13}, "sites": [["Mn", "2a", 0, 0, 0], ["Ni", "4i", 0.0926, 0, 0.4593], ["Ni", "4i", 0.1792, 0, 0.9105], ["Ni", "4i", 0.361, 0, 0.8118], ["Ni", "4i", 0.4582, 0, 0.2794], ["Al", "4i", 0.2758, 0, 0.3455]], "relaxed_in": "r²SCAN", "starting_structure": "a calculated one from the Alexandria database"}, "values": {"magnetic_order": "ferromagnetic", "kind_of_order_is_decided_in_this_method": true, "net_moment_μB_per_formula_unit": 6.83, "magnetisation_T": 0.65, "site_moments_μB": {"Mn": 3.54, "Ni1": 0.44, "Ni2": 0.42, "Ni3": 0.42, "Ni4": 0.55}, "spin_polarisation_at_fermi_level_percent": -36, "list_of_orders": [{"order": "parallel spins", "energy_meV_per_magnetic_atom": 0}, {"order": "spins opposed in none of the Mn–Mn pairs at 3.60 Å, none at 5.67 Å and all at 6.56 Å", "energy_meV_per_magnetic_atom": 6.6}, {"order": "spins opposed in none of the Mn–Mn pairs at 3.60 Å, all at 5.67 Å and none at 6.56 Å", "energy_meV_per_magnetic_atom": 39}, {"order": "spins opposed in none of the Mn–Mn pairs at 3.60 Å, all at 5.67 Å and all at 6.56 Å", "energy_meV_per_magnetic_atom": 45}, {"order": "spins opposed in all of the Mn–Mn pairs at 3.60 Å, none at 5.67 Å and half at 6.56 Å", "energy_meV_per_magnetic_atom": 64}]}, "ground_state": {"method": "r²SCAN", "program": "dft", "energy_above_hull_meV_per_atom": 78}, "notes_on_the_results": {"notes": ["By their coarse meshes of k-points, the list's energies can be several meV off.", "The polarisation is averaged over about 0.1 eV, and is negative since it favours the minority spin.", "This is the lowest state found from eight collinear starts. The list's distances and energies, per magnetic atom, are from rougher runs with fewer k-points, on the structure relaxed from parallel spins. With the two compared states relaxed and with the full k-points, the best other state lies 7.8 meV per magnetic atom higher. The list leaves out further states, from +45 up. The atoms that count as magnetic here are all of the Mn and 1/4 of the Ni."]}}